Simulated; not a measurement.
{"material": "amorphous Si₂₃Te₇₇", "nominal_atomic_percent": {"Si": 23.0, "Te": 77.0}, "how_its_cells_were_made": "A learned potential (a NEP) cooled 6 melts of about 100 atoms (starting temperature 1200 K) at 0.7 K/ps, under 0.3 GPa, and another, PET-MAD, annealed them. VASP, in r²SCAN+rVV10 without spin, then relaxed each glass's atoms and volume at 0 K. The melts were cooled under a load, which was chosen to bring six trial glasses near their measured densities. So fast a quench leaves more disorder than a real glass has, and the composition may really crystallise or unmix.", "cell": "Number 3 of 6. One cell's values scatter about the glass's.", "atoms_in_the_cell": {"Si": 23, "Te": 77}, "structure": {"method": "A learned potential's quench, last relaxed in r²SCAN+rVV10 by our DFT code.", "cubic_cell_side_angstrom": 15.347, "positions_angstrom": {"Si": [[2.42, 8.08, 6.42], [8.17, 2.33, 4.74], [1.14, 12.0, 10.63], [10.06, 1.13, 12.29], [12.72, 1.3, 10.71], [7.21, 0.61, 13.63], [12.73, 11.19, 10.69], [11.92, 7.32, 11.0], [13.93, 4.94, 12.04], [11.09, 11.05, 4.04], [8.95, 11.25, 2.99], [6.03, 5.98, 14.73], [11.11, 3.09, 4.16], [9.41, 12.22, 0.87], [6.46, 7.39, 10.13], [4.86, 2.74, 3.31], [7.29, 4.26, 5.67], [0.67, 10.71, 8.67], [14.39, 5.57, 0.43], [6.75, 10.13, 8.43], [11.13, 5.31, 4.96], [7.64, 9.19, 0.1], [9.06, 12.65, 6.5]], "Te": [[0.15, 4.26, 13.89], [1.06, 11.82, 6.43], [12.77, 11.98, 2.36], [9.46, 7.69, 14.56], [13.85, 7.89, 14.95], [14.68, 4.02, 5.54], [8.17, 5.77, 0.7], [14.97, 14.58, 1.01], [2.33, 8.76, 8.88], [5.02, 12.03, 2.04], [2.44, 2.2, 3.98], [6.11, 7.78, 7.66], [5.09, 11.87, 7.71], [7.68, 9.1, 2.63], [11.43, 12.9, 5.73], [14.5, 12.17, 12.19], [3.59, 13.89, 15.11], [0.04, 8.5, 5.74], [9.2, 2.88, 2.52], [10.45, 2.13, 10.03], [13.33, 2.38, 3.06], [12.49, 5.41, 7.14], [8.87, 6.23, 5.73], [4.3, 9.23, 5.17], [13.76, 1.72, 6.95], [4.42, 6.23, 11.09], [9.6, 14.73, 1.1], [4.49, 13.8, 12.45], [12.4, 0.73, 13.13], [11.51, 11.12, 0.07], [11.71, 8.94, 5.25], [6.14, 0.85, 4.47], [13.41, 14.68, 9.21], [13.58, 9.94, 8.68], [8.73, 2.65, 13.82], [6.86, 15.0, 0.64], [11.51, 5.37, 12.62], [11.13, 9.6, 11.9], [2.93, 10.71, 11.95], [2.35, 14.13, 9.88], [5.09, 1.2, 12.42], [0.72, 5.54, 2.34], [3.28, 13.88, 3.09], [7.46, 12.54, 4.56], [14.41, 0.15, 4.79], [7.7, 11.52, 14.5], [1.0, 4.91, 7.89], [3.08, 5.63, 6.17], [14.42, 7.08, 10.73], [8.3, 14.69, 7.82], [10.21, 1.67, 6.07], [9.17, 10.55, 7.85], [5.62, 5.1, 3.97], [14.44, 3.09, 10.32], [6.75, 9.75, 10.94], [4.34, 2.01, 7.18], [10.5, 7.04, 8.86], [8.45, 5.8, 10.58], [1.27, 8.35, 15.1], [0.33, 8.58, 2.96], [3.97, 5.04, 0.46], [5.27, 2.58, 0.81], [8.66, 14.38, 12.29], [0.98, 12.43, 2.29], [6.47, 3.65, 7.99], [1.32, 14.47, 7.29], [1.14, 15.05, 14.12], [1.95, 10.98, 14.57], [6.24, 4.65, 12.48], [12.21, 4.49, 1.08], [1.25, 2.73, 1.58], [5.45, 8.4, 14.42], [6.54, 13.41, 9.51], [2.97, 9.9, 2.77], [2.34, 2.65, 8.94], [11.92, 6.94, 3.18], [11.23, 13.1, 9.88]]}}, "density": {"method": "The volume that VASP's r²SCAN+rVV10 gave after the learned potential's quench.", "known_error": "It was about 4% under the measured density in 32 chalcogenide glasses and films.", "g_per_cm3": 4.81}, "thermal_conductivity": {"method": "Calculated by the harmonic theory of Allen and Feldman, in r²SCAN+rVV10 without spin, by our plane-wave PAW DFT code. That relaxed the cell's atoms again at its volume, to 0.003 eV/Å, and found its force constants by perturbation theory, at 300 eV and Γ. They were interpolated to 4×4×4 wavevectors, with the long-ranged forces of the Born charges. A mode's diffusivity sums its couplings to the others by the heat flux, and we gave that sum's delta function a Gaussian's standard deviation of 0.3 meV, which is four spacings of the lower half of the modes. The modes have Bose–Einstein statistics, and the structure is frozen at every temperature. Anharmonicity, the long free paths of sound waves, any electrons' heat and a film's interfaces are left out.", "known_error": "It usually reads low, and it failed its check on changes. For about 35 chalcogenide glasses and films at room temperature, it gave a median of about 0.75 of the measured value, and 0.6 to 1.15 for eight in ten. Most bulk selenides read about 0.7, as did Ge₂Sb₂Te₅, the best-measured film, while one laboratory's films and two Te-rich glasses mostly read high. It followed the changes among bulk Ge–Ga–Se glasses, but among like tellurides it did worse than assuming none. Other temperatures are unchecked, and many such glasses soften or crystallise below 600 K.", "at_300_k_w_per_m_k": 0.113, "along_x_y_and_z_at_300_k_w_per_m_k": [0.113, 0.117, 0.109], "by_temperature_w_per_m_k": {"100 K": 0.105, "150 K": 0.109, "200 K": 0.111, "250 K": 0.112, "300 K": 0.113, "400 K": 0.114, "500 K": 0.114, "600 K": 0.114}}, "dielectric_response": {"method": "Perturbation theory in r²SCAN+rVV10 by our DFT code, on one shifted k-point, with the ions' part from the harmonic modes at Γ. One soft mode can dominate that part in a cell.", "known_error": "These weren't checked against measurements, and defect levels in a quenched cell's gap can inflate them. In 99 chalcogenide cells the electronic constant was a median 6% above that of a method in VASP, and the static one 9%. In this cell, the program warned that the k-points may be too few for this response.", "electronic_dielectric_constant": 11.2, "static_dielectric_constant": 20.3, "mean_born_charges_e": {"Si": 1.89, "Te": -0.57}}, "run_times": ["r²SCAN+rVV10 relaxation, perturbation theory with a field and Allen–Feldman sums in our DFT code (100 atoms): 2,844 s on 16 vCPUs (AMD EPYC)."]}